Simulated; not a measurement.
{"formula": "C12H15ClO3", "space_group": "P-1", "property": "orbital make-up of the electronic states", "method": {"name": "r²SCAN+rVV10, with Löwdin's projections of the states", "program": "our DFT code", "known_error": "In our tests on 61 crystals, our DFT code and VASP agreed within 0.05 eV on a centre and 1 point on a share nine times in ten, but another choice of orbitals often changes a share by 10 to 60% of itself, and typically moves a centre by 0.1 eV, or by 0.3 for an early metal's d and 0.7 for a metal's p."}, "notes": ["Our DFT code projects the states on free atoms' orbitals, made orthogonal by Löwdin's method, and our own script averages over energy, so counts and shares are approximate.", "A shell's centre is the mean energy of the middle 80% of its filled states, over all its element's atoms, and its marks are the means around their 10% and 90% points. Its count includes its share of the bonds, so a formally empty shell has one too.", "What a shell has below the lowest energy that is counted, as in the 2s bands of N, O and F, is left out, so its count can be short.", "Energies are from the valence-band top, and states are counted down to −12 eV. A shell may have gaps between its marks, so its centre is a mean and needn't be a level. Weight in a distant band can pull a mark far out, and the centre too.", "The shares of the highest filled and the lowest empty state are means over any states that are degenerate with them. Those within 0.3 eV can differ, since a flatter band nearby can outweigh that state.", "The rest of the states lies in shells that aren't named, such as most elements' outer s, or in no orbital, as between the atoms.", "The remaining notes are on the crystal's structure and ground state.", "In a crystal of molecules, the gap in r²SCAN+rVV10 was typically 35 to 45% narrower than by G₀W₀ in our tests."], "structure": {"cell": {"a": 5.164, "b": 9.552, "c": 11.281, "alpha": 99.05, "beta": 96.61, "gamma": 92.43}, "sites": [["C", "2i", 0.0106, 0.386, 0.1471], ["C", "2i", 0.0225, 0.7595, 0.8944], ["C", "2i", 0.0819, 0.1386, 0.6865], ["C", "2i", 0.1512, 0.1463, 0.1508], ["C", "2i", 0.2003, 0.6951, 0.5763], ["C", "2i", 0.2215, 0.4383, 0.2343], ["C", "2i", 0.2171, 0.2311, 0.7998], ["C", "2i", 0.3562, 0.1989, 0.2372], ["C", "2i", 0.3806, 0.5973, 0.6302], ["C", "2i", 0.3992, 0.3451, 0.2808], ["C", "2i", 0.4031, 0.7377, 0.0341], ["C", "2i", 0.4412, 0.1618, 0.863], ["H", "2i", 0.0111, 0.0351, 0.703], ["H", "2i", 0.0781, 0.8089, 0.3555], ["H", "2i", 0.0467, 0.6343, 0.5123], ["H", "2i", 0.1221, 0.5399, 0.8853], ["H", "2i", 0.0677, 0.255, 0.8603], ["H", "2i", 0.1226, 0.0343, 0.1138], ["H", "2i", 0.1113, 0.7621, 0.6464], ["H", "2i", 0.284, 0.3321, 0.7764], ["H", "2i", 0.3106, 0.7666, 0.5311], ["H", "2i", 0.3027, 0.6518, 0.0684], ["H", "2i", 0.3677, 0.069, 0.8981], ["H", "2i", 0.4165, 0.5911, 0.333], ["H", "2i", 0.4259, 0.8757, 0.2024], ["H", "2i", 0.489, 0.126, 0.2722], ["H", "2i", 0.475, 0.3081, 0.0336], ["O", "2i", 0.2148, 0.822, 0.9791], ["O", "2i", 0.2525, 0.5781, 0.2727], ["O", "2i", 0.3427, 0.4663, 0.5984], ["Cl", "2i", 0.3021, 0.1004, 0.5734]], "relaxed_in": "r²SCAN+rVV10", "starting_structure": "a measured one from the Crystallography Open Database"}, "values": {"filled_shells": {"C 2p": {"electrons_per_atom": 2.8, "centre_eV": -4.91, "lower_mark_eV": -8.9, "upper_mark_eV": -1.4}, "H 1s": {"electrons_per_atom": 0.7, "centre_eV": -5.28, "lower_mark_eV": -9.7, "upper_mark_eV": -2.5}, "O 2p": {"electrons_per_atom": 4.5, "centre_eV": -4.21, "lower_mark_eV": -8.5, "upper_mark_eV": -0.5}, "Cl 3p": {"electrons_per_atom": 5.2, "centre_eV": -2.27, "lower_mark_eV": -5.4, "upper_mark_eV": -1.3}}, "shares_within_0.3_eV_of_the_valence_band_top_percent": {"C 2p": 67, "O 2p": 30, "H 1s": 2, "the rest": 1}, "shares_within_0.3_eV_of_the_conduction_band_bottom_percent": {"C 2p": 70, "O 2p": 23, "H 1s": 4, "the rest": 3}, "shares_of_the_highest_filled_state_percent": {"C 2p": 65, "O 2p": 31, "H 1s": 2, "the rest": 1}, "shares_of_the_lowest_empty_state_percent": {"C 2p": 70, "O 2p": 23, "H 1s": 4, "the rest": 3}}, "ground_state": {"method": "r²SCAN+rVV10", "program": "our DFT code", "energy_above_hull_meV_per_atom": 165, "magnetic_order": "none"}, "notes_on_the_results": {"notes": ["The remaining notes are on the crystal's structure and ground state.", "Its volume ends 8% smaller than in the measured structure from which it began. The calculation leaves out thermal and zero-point expansion."]}, "run_times": {"this_property": ["Our DFT code, r²SCAN+rVV10 single point with density of states (62 atoms, 45 k-points, 330-point k-mesh for the density of states): 1.7 min on 16 vCPUs (AMD EPYC)."]}}